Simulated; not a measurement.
{"formula": "ScMg2Pt", "space_group": "Cmcm", "property": "optical response and colour of a metal", "method": {"name": "r²SCAN", "program": "dft", "known_error": "In our tests on 21 metals, its reflectance near 633 nm missed the measured one by 4 percentage points in the median, but by 19 to 28 in copper, TiN and AuAl₂, and in an earlier test by 38 in VN."}, "notes": ["The spectrum is that of independent particles, without local fields or spin–orbit coupling. The free electrons' damping isn't calculated, but taken as 0.1 eV. The transitions between bands are smeared by 0.1 eV, and their lifetimes, which would smooth peaks and dips, are left out.", "A reflectance is a flat surface's at normal incidence, and the colour is that of its mirror reflection in daylight. They and ε are means over polarisations. The film is free-standing and has that mean ε, and the sunlight is AM1.5G. The sphere is far smaller than the wavelength, and a value for a range is a mean over photon energy.", "The lowest plasmon is taken as the first energy at which ε₁ rises through zero with an ε₂ under 2, or under 5 if that zero is sharp. The strongest peak of energy loss can lie far higher. Over 8 eV ε₁ often grazes zero, so the plasmon can be many eV wide, and another zero could have counted. Its energy hasn't been tested against measurement."], "structure": {"cell": {"a": 4.077, "b": 9.488, "c": 8.261}, "sites": [["Sc", "4c", 0, 0.0569, 0.25], ["Mg", "8f", 0, 0.3508, 0.0585], ["Pt", "4c", 0, 0.7519, 0.25]], "relaxed_in": "r²SCAN", "starting_structure": "a calculated one from the Alexandria database"}, "values": {"unscreened_plasma_energy_of_free_electrons_eV": 3.95, "least_unscreened_plasma_energy_over_polarisations_eV": 3.28, "polarisation_of_plasmon_and_onset": "along a", "lowest_plasmon_eV": 11.27, "interband_onset_eV": null, "reflectance_percent": {"450 nm": 50, "550 nm": 56, "633 nm": 60, "650 nm": 61}, "permittivity_at_633_nm": {"ε1": -7.6, "ε2": 16}, "interband_ε2": {"0.5 eV": 85, "0.75 eV": 49, "1 eV": 29, "1.25 eV": 23, "1.5 eV": 21, "2 eV": 15, "3 eV": 8.4, "5 eV": 8.1}, "plasmonic_quality_−ε1/ε2_at_633_nm": 0.49, "colour_CIELAB": {"L*": 80, "a*": 0, "b*": 6, "C*": 6}, "sunlight_absorbed_by_an_opaque_piece_percent": 37, "daylight_through_a_10_nm_film_percent": 32, "width_of_hyperbolic_range_eV": 0.0, "absorption_of_a_small_sphere_in_water_um2_per_um3": {"400 to 700 nm": 24, "700 to 1350 nm": 5.8}, "mean_interband_ε2_from_800_to_2500_nm": 38}, "ground_state": {"method": "r²SCAN", "program": "dft", "energy_above_hull_meV_per_atom": 19, "magnetic_order": "none"}, "notes_on_the_results": {"notes": ["The free electrons' plasma energy is 3.95 eV (4.4 along a, 3.3 along b and 4.0 along c). The plasmon is given for light polarised along a, where the crystal conducts best. That polarisation's ε₁ first rises through zero at 2.87 eV, but with an ε₂ of 7.0 that is too damped to count as a plasmon. The lowest zero that is sharp, or has little loss, is the plasmon at 11.27 eV.", "For light polarised along a, the ε₂ of the transitions between bands is already over 1 at 0.3 eV, the lowest energy that is looked at, so no onset is given. A clear window, in which it stays under 1 just above the plasmon, is looked for only where the plasmon lies under 5 eV.", "At 633 nm, by axis, ε is −7.7 + 15i along a, −11 + 20i along b and −4.3 + 12i along c. Depending on the polarisation, it reflects 61% along a, 66% along b and 54% along c, a contrast of 12 points.", "The absorption of a small sphere of it in water has no strong, clear peak between 0.5 and 5 eV, but rises to 65 μm² per μm³ by 5 eV. The sphere's plasmon needs ε₁ near −3.5 and a small ε₂.", "From 3.52 eV to 4.29 eV, ε₁ is negative for one polarisation and positive for another, and that is the widest of several such stretches. But to count as hyperbolic it has to be larger in size than ε₂ in both, and no such range is 0.05 eV wide. Within that stretch it comes nearest at 3.80 eV, where ε is −1.6 + 8.0i along a, 2.1 + 6.6i along b and −3.1 + 7.6i along c."]}, "run_times": {"this_property": ["r²SCAN single point with independent-particle optics (8 atoms, 432 k-points, 216-point k-mesh for the optics, 118 bands, k·p interpolation between the k-points): 94 s on 4 vCPUs (AMD EPYC)."]}}